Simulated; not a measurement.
{"formula": "TiPd2Au6", "space_group": "C2/m", "property": "orbital make-up of the electronic states", "method": {"name": "r²SCAN, with Löwdin's projections of the states", "program": "our DFT code", "known_error": "In our tests on 61 crystals, our DFT code and VASP agreed within 0.05 eV on a centre and 1 point on a share nine times in ten, but another choice of orbitals often changes a share by 10 to 60% of itself, and typically moves a centre by 0.1 eV, or by 0.3 for an early metal's d and 0.7 for a metal's p."}, "notes": ["Our DFT code projects the states on free atoms' orbitals, made orthogonal by Löwdin's method, and our own script averages over energy, so counts and shares are approximate.", "A shell's centre is the mean energy of the middle 80% of its filled states, over all its element's atoms, and its marks are the means around their 10% and 90% points. Its count includes its share of the bonds, so a formally empty shell has one too.", "Energies are from the Fermi level, and states are counted down to −12 eV, or −17 for Ti 3d. A shell may have gaps between its marks, so its centre is a mean and needn't be a level. Weight in a distant band can pull a mark far out, and the centre too.", "Densities of states are of both spins, and are converged to about 5%, except beside narrow peaks and in dips. Those at the Fermi level are averaged over about 0.1 eV, so beside a steep edge they take in its tail.", "The rest of the states lies in shells that aren't named, such as most elements' outer s, or in no orbital, as between the atoms. Most metals' empty p shells aren't projected on, so their neighbours' counts and shares take in part of that weight.", "These states are calculated without spin–orbit coupling, which would split Au 5d."], "values": {"filled_shells": {"Ti 3d": {"electrons_per_atom": 2.7, "centre_eV": -2.59, "lower_mark_eV": -5.9, "upper_mark_eV": -0.2}, "Pd 4d": {"electrons_per_atom": 9.4, "centre_eV": -2.89, "lower_mark_eV": -5.4, "upper_mark_eV": -1.5}, "Au 5d": {"electrons_per_atom": 9.7, "centre_eV": -4.61, "lower_mark_eV": -6.5, "upper_mark_eV": -2.4}}, "states_at_the_fermi_level_per_eV_per_atom": 0.42, "mean_states_per_eV_per_atom_in_ranges_from_the_fermi_level": {"−1.5 to 0 eV": 0.45, "−0.3 to 0 eV": 0.38, "0 to 0.3 eV": 0.62, "0 to 1.5 eV": 0.69}, "shares_at_the_fermi_level_percent": {"Ti 3d": 41, "Au 5d": 15, "Pd 4d": 12, "the rest": 32}, "states_at_the_fermi_level_per_eV_per_atom_of_its_element": {"Ti 3d": 1.57, "Pd 4d": 0.23, "Au 5d": 0.095}}, "structure": {"cell": {"a": 12.395, "b": 3.923, "c": 6.504, "beta": 108.63}, "sites": [["Ti", "2a", 0, 0, 0], ["Pd", "4i", 0.4496, 0, 0.6818], ["Au", "4i", 0.1084, 0, 0.6711], ["Au", "4i", 0.219, 0, 0.334], ["Au", "4i", 0.3387, 0, 0.9941]], "relaxed_in": "r²SCAN", "starting_structure": "a calculated one from the Alexandria database"}, "ground_state": {"method": "r²SCAN", "program": "our DFT code", "energy_above_hull_meV_per_atom": 9, "magnetic_order": "none"}, "notes_on_the_results": {"notes": ["Within 1.5 eV of the Fermi level the density of states, per eV and atom and averaged over about 0.1 eV, is highest (1.00) at +0.70 eV. It stays above half of that from +0.08 to +1.48 eV. Within 1.5 eV of the Fermi level it is lowest (0.36) at −0.55 eV."]}, "run_times": {"this_property": ["Our DFT code, r²SCAN single point with density of states (9 atoms, 600 k-points, 3,564-point k-mesh for the density of states): 40 s on 16 vCPUs (AMD EPYC)."]}}